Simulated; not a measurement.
{"formula": "CoNi2Cu", "space_group": "P4/mmm", "property": "plasma frequency and Fermi velocity", "method": {"name": "r²SCAN", "program": "The DFT code and BoltzTraP2 26.3.1", "known_error": "In our tests on 28 metals, its plasma frequencies missed the measured ones by 13% in the median and were mostly too high, most of all in the magnets Fe and FeSn, at 1.7 and 2.6 times the measured."}, "notes": ["BoltzTraP2 interpolated the bands from 420 irreducible k-points. The sums over the Fermi surface are at 300 K, without spin–orbit coupling. The plasma frequency is Drude's, unscreened. All electrons are taken to have one mean free path λ, which isn't calculated. Correlations that make electrons heavier are left out.", "These are the figures of the magnetic order that is given, and can change much with that order.", "The remaining notes are on the crystal's structure and ground state.", "r²SCAN puts the magnetic metals Cr, Fe and Co too low in energy beside many of their compounds, so one that has been made can seem unstable, most of all where that element is among its competing phases.", "r²SCAN can give a metal moments that are too large, or that the real one lacks, and can choose the wrong order."], "structure": {"cell": {"a": 2.483, "c": 6.981}, "sites": [["Co", "1a", 0, 0, 0], ["Ni", "2h", 0.5, 0.5, 0.2433], ["Cu", "1b", 0, 0, 0.5]], "relaxed_in": "r²SCAN", "starting_structure": "a calculated one from the Alexandria database"}, "values": {"plasma_frequency_eV": 6.72, "rms_fermi_velocity_1e5_m_per_s": 4.97, "resistivity_times_mean_free_path_1e-16_ohm_m2": 6.87, "lowest_plasma_frequency_eV": 6.59, "highest_plasma_frequency_eV": 6.78, "resistivity_times_mean_free_path_along_best_axis_1e-16_ohm_m2": 6.45, "resistivity_times_mean_free_path_along_worst_axis_1e-16_ohm_m2": 7.9, "spin_polarisation_of_current_percent": 49}, "ground_state": {"method": "r²SCAN", "program": "dft", "energy_above_hull_meV_per_atom": 35, "magnetic_order": "ferromagnetic"}, "notes_on_the_results": {"notes": ["The plasma frequency is 6.78 eV in the ab plane and 6.59 along c, with a root mean square of 6.72.", "The resistivity times λ is 6.45 × 10⁻¹⁶ Ω m² in the ab plane and 7.90 along c, with a harmonic mean of 6.87.", "The mean plasma frequency is 5.81 eV for the majority spin and 3.38 eV for the minority spin, which add in squares. In these sums the two spins have 0.14 and 0.61 states per eV and atom, with root-mean-square velocities of 9.85 and 2.77 × 10⁵ m/s. With one relaxation time, the current's spin polarisation is 49%, in favour of the majority spin."]}, "run_times": {"this_property": ["r²SCAN single point with band energies, 3 runs (4 atoms, 5,776 k-points, spin-polarised): from 9 s (bands at 168 k-points) to 23 s (bands at 420 k-points) on 16 vCPUs, summing to 54 s.", "BoltzTraP2, band interpolation and Boltzmann transport, 2 runs (4 atoms, 12 bands): 27 s (420 irreducible k-points) and 28 s (168 irreducible k-points) on 4 vCPUs (AMD EPYC).", "Together these used 18 vCPU-minutes."]}}